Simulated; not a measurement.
{"formula": "CsCeHgBr6", "space_group": "P312", "property": "band gap", "method": {"name": "HSE06, without phonons or spin–orbit coupling", "program": "dft", "known_error": "We have no test on such magnets, and in our tests on 44 magnetic insulators of 3d metals HSE06 missed the measured gap by 0.7 eV on average."}, "notes": ["The least direct gap is taken within one spin.", "HSE06's band edges were sought on its k-mesh, at points where the ground state's bands lie at or near their edges, and where its own levels pointed to a narrower gap. So a place that symmetry doesn't fix is usually taken from those bands, and is only rough.", "Spin–orbit coupling, which is left out, splits a partly filled f shell, and may change this gap markedly.", "Coordinates of k are in the reciprocal axes of the conventional cell.", "The remaining notes are on the crystal's structure and ground state.", "r²SCAN leaves the 4f electron of trivalent Ce at the Fermi level, which can make an insulator a metal. A partly filled 4f shell has several states in r²SCAN, and a calculation can end in one that is up to 0.1 eV per atom above the lowest.", "r²SCAN+rVV10 can choose the wrong magnetic order, or give one to a crystal that really has none."], "caution": "The crystal's structure or ground state is in some doubt; see the notes after the results.", "values": {"band_gap_eV": 3.13, "gap_type": "indirect, but nearly direct", "valence_top_at": "near k = (0.33, 0.33, 0.33)", "conduction_bottom_at": "Γ", "least_direct_gap_eV": 3.15, "least_direct_gap_at": "Γ", "band_gap_with_spin_orbit_eV": null}, "structure": {"cell": {"a": 7.383, "c": 7.826}, "sites": [["Cs", "1a", 0, 0, 0], ["Ce", "1d", "1/3", "2/3", 0.5], ["Hg", "1f", "2/3", "1/3", 0.5], ["Br", "6l", 0.3809, 0.0097, 0.7163]], "relaxed_in": "r²SCAN+rVV10", "starting_structure": "a calculated one from the Alexandria database"}, "ground_state": {"method": "r²SCAN+rVV10", "program": "dft", "energy_above_hull_meV_per_atom": 78, "band_gap_eV": 0.79, "band_gap_with_spin_orbit_eV": 0.75, "magnetic_order": "ferromagnetic", "kind_of_order_is_decided_in_this_method": false}, "notes_on_the_results": {"notes": ["Both edges belong to the majority spin.", "HSE06 with spin–orbit coupling isn't set up here for magnets. The change that the coupling makes in r²SCAN+rVV10 would leave a gap of 3.09 eV, but what it does to this partly filled shell there needn't hold in HSE06.", "The remaining notes are on the crystal's structure and ground state.", "The magnetic order is undecided, since the lowest states are too close to rank with confidence. The spins lie 7.4 Å or more apart and hardly couple, so they would be paramagnetic at all but the lowest temperatures."]}, "run_times": {"this_property": ["HSE06 single point with band energies (9 atoms, 3×3×3 k-mesh, bands at 4 k-points, spin-polarised): 3.1 min on 16 vCPUs (Intel Xeon)."]}}